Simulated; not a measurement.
{"material": "amorphous SiO₂/largely crystalline HfO₂ with an oxide layer of Pm, at 10.9×10¹⁴ cations/cm²", "family": "thinner and thicker dipole layers between amorphous silica and largely crystalline hafnia", "design": {"dopant": "Pm", "codopant": null, "share": 50, "cations": 12}, "added_cations_1e14_per_cm2": {"Pm": 10.88}, "method": "Learned potentials made this structure. NEP89 quenched the two films, and PET-MAD relaxed them, and then, with every mass set to 25 u, melted the middle of the stack at 5000 K, held it at 3200 K for 4.5 ps, cooled it to 1400 K in 9 ps and then to 100 K, and relaxed it. r²SCAN in our DFT code at 500 eV (PAW, Γ point, dipole correction) then relaxed it for up to 12 steps, towards 0.12 eV/Å. Atoms tagged 0 stayed where the potentials put them, and those tagged 2 moved as one body. The undoped stacks' and crystalline oxides' values were calculated beforehand in our DFT code, with the same PAW files. A threshold shift is the vacuum step of a blank, which is the same stack with a layer of HfO₂, less this stack's. The learned potential is poor for open 4f shells, so it melted La in place of Pm, and only the DFT relaxation tells the two apart. There Pm is trivalent, with its 4f electrons held in the core, so their levels are left out of the gap. The blank's layer has as many cations as this one. What HSE06 adds to the blank is taken from a blank with eight. No cell was tested for whether bonds still join the silica to the hafnia.", "check_against_measurements": "At this dose the method failed its check. With La, Al and Y, mean shifts from the blank were 0.37 V off, where predicting no shift gives 0.29, though the three came out in the measured order. From the stack with no layer, which wasn't the check's zero, they were 0.20 V off. The measured values were interpolated or scaled from other doses, and the other elements and quantities are unchecked at this one. No measured shift was compared for Pm.", "limits": "There is no silicon channel, gate metal or fixed charge, and the layer was put at the interface by hand. The potentials have no explicit long-range electrostatics. PET-MAD's energies favour large dipoles more than r²SCAN's do, so it probably exaggerates differences between layers. The slab's free faces can set its gap. The melt's height is fixed by an assumed volume for each oxide, which the added thickness mostly repeats.", "note": "This is one small glass. Its step scatters from glass to glass by 0.6 to 1.2 V, depending on the layer, so only the mean of many is a prediction. A state's shares are as our DFT code divides it among the atoms, and another division would give other shares.", "caution": "Some of these results are doubtful; see the notes after them.", "zero_of_the_shifts": "The blank only adds HfO₂ to HfO₂, which should shift nothing, yet its vacuum step lies 0.41 ± 0.05 V from that of the stack with no layer, for an unknown cause. So the zero of these shifts is unsure by about that much, and those from the blank were mostly more negative than the measured ones.", "threshold_shift_of_all_cells_V": {"mean": -0.833, "standard_error": 0.078, "cells": 128, "mean_from_the_stack_with_no_layer": -0.423}, "r2SCAN": {"vacuum_step_hafnia_less_silica_eV": -1.454, "slab_gap_eV": 4.08, "highest_filled_state_shares": {"Si": 0.0, "O": 0.94, "Hf": 0.01, "Pm": 0.04}, "lowest_empty_state_shares": {"Si": 0.0, "O": 0.41, "Hf": 0.54, "Pm": 0.05}, "threshold_shift_V": 0.408, "largest_force_left_eV_per_angstrom": 1.346, "dopants": {"Pm": {"effective_coordination_number": 5.78, "oxygen_bond_angstrom": 2.395, "share_of_its_oxygens_on_Si": 0.46, "share_of_its_oxygens_on_Hf": 0.61}}, "Si_O_Si_bridges": 40, "oxygens_on_one_Si": 17, "O_O_bonds": 0}, "structure_from_the_learned_potentials": {"cell_angstrom": [10.5, 10.5, 31.0], "elements": "Si O O Si Si Si Si O O Si Si O Si O O O O O O Si O O Si O O O O Si O Si O Si O O O O O O Si O O O Si O Si O Si Si O Si O Si Si O O Si O O O O O O O Si O Si O O O O O O O O O Hf Hf Hf O O O Hf O Hf O Hf O Hf Hf Hf O O O Hf O O Hf Hf O O Hf Hf O O O Hf O O Hf O O Hf O O O O O Hf Hf O O Hf O O Hf O O Hf Hf O O O O O O O O O O O Hf O O O O Pm O Pm Pm Pm O O O O O O O O Pm Pm Pm Pm O O Pm O Pm O O O Pm Pm O O", "tags": "000110000011010101110110011001011111011101001111100011011110010010101010121212222212222122112112112121211122111211212122112212222111211211211122111111111111111111111111111111", "positions_angstrom": [[0.76, 0.581, 6.131], [4.452, 4.374, 8.297], [8.65, 3.185, 7.02], [6.816, 4.334, 11.703], [0.113, 5.438, 10.102], [4.683, 7.5, 6.83], [5.706, 1.906, 6.223], [0.191, 9.733, 6.838], [2.17, 0.05, 5.478], [8.631, 1.666, 6.431], [7.965, 6.978, 10.844], [3.878, 6.071, 10.175], [9.533, 9.768, 7.98], [2.146, 2.731, 18.427], [4.379, 6.017, 6.217], [0.773, 4.752, 11.472], [1.183, 1.844, 7.056], [1.422, 1.108, 9.656], [0.33, 3.221, 13.7], [8.355, 1.687, 11.879], [5.341, 3.475, 5.959], [5.677, 10.04, 9.58], [3.46, 0.152, 15.229], [3.704, 10.429, 7.733], [3.813, 7.754, 8.186], [5.805, 8.43, 14.763], [1.364, 6.193, 9.301], [9.352, 4.511, 7.624], [2.787, 3.875, 6.32], [1.417, 3.661, 12.575], [4.206, 8.718, 5.84], [9.874, 7.718, 15.35], [9.791, 1.365, 11.218], [9.883, 6.098, 15.273], [0.466, 7.924, 16.696], [8.349, 8.292, 15.495], [7.197, 1.58, 5.68], [8.301, 6.827, 17.628], [4.471, 4.606, 9.868], [7.396, 5.875, 11.933], [8.646, 0.603, 7.673], [5.831, 3.82, 12.889], [1.56, 3.396, 7.267], [2.054, 3.38, 8.813], [6.537, 9.845, 10.962], [2.864, 9.296, 16.074], [2.859, 7.108, 9.419], [2.472, 2.349, 10.048], [2.477, 8.296, 10.383], [7.62, 7.162, 7.979], [9.89, 1.242, 5.438], [4.726, 0.668, 8.763], [4.934, 8.739, 13.428], [3.591, 3.561, 10.721], [8.622, 8.436, 7.976], [0.363, 0.298, 10.533], [7.174, 6.736, 9.46], [3.877, 1.362, 9.96], [6.011, 4.364, 10.317], [9.582, 4.357, 9.22], [0.354, 4.46, 6.988], [10.08, 9.828, 9.498], [4.675, 0.869, 5.504], [4.265, 4.461, 6.672], [8.4, 1.321, 13.446], [3.661, 10.243, 6.108], [2.81, 3.95, 13.414], [8.454, 5.859, 7.395], [5.598, 9.782, 12.303], [5.608, 1.663, 7.84], [9.573, 6.631, 10.67], [6.298, 7.531, 7.092], [2.204, 4.516, 20.837], [6.4, 1.796, 25.56], [7.193, 7.807, 20.425], [4.962, 1.795, 24.034], [6.672, 7.116, 16.436], [10.217, 5.29, 24.03], [6.074, 0.044, 23.747], [8.844, 5.289, 25.498], [3.548, 7.05, 23.555], [10.212, 1.794, 24.031], [3.513, 9.533, 13.73], [4.959, 8.796, 24.04], [3.546, 0.048, 23.552], [7.547, 0.043, 25.132], [8.806, 3.535, 23.547], [5.939, 6.253, 20.281], [7.55, 7.043, 25.132], [7.55, 3.54, 25.13], [2.435, 6.556, 14.443], [6.775, 5.516, 15.251], [3.588, 8.8, 25.512], [2.47, 7.317, 16.161], [2.498, 1.214, 14.337], [8.8, 7.045, 23.548], [3.309, 0.066, 21.408], [10.257, 10.5, 21.176], [1.148, 8.795, 25.559], [10.048, 5.366, 21.923], [2.297, 7.045, 25.137], [8.747, 3.628, 21.386], [6.083, 3.543, 23.739], [10.112, 1.938, 21.867], [2.164, 5.749, 17.468], [3.881, 3.496, 21.398], [0.833, 3.542, 23.739], [6.405, 5.291, 25.56], [1.157, 2.849, 20.097], [0.153, 8.601, 14.205], [9.134, 10.105, 17.592], [2.299, 3.542, 25.133], [4.574, 3.64, 19.476], [4.508, 8.959, 21.804], [0.826, 7.044, 23.746], [4.174, 3.656, 16.774], [0.824, 0.046, 23.746], [8.935, 6.986, 21.395], [2.295, 0.046, 25.136], [8.84, 8.795, 25.503], [3.968, 6.605, 19.686], [4.375, 1.989, 18.12], [3.59, 1.795, 25.508], [3.555, 3.541, 23.551], [8.346, 8.612, 18.642], [6.075, 7.046, 23.749], [1.153, 5.292, 25.559], [10.211, 8.795, 24.032], [4.966, 5.292, 24.035], [6.049, 5.812, 18.35], [1.868, 2.325, 11.687], [10.01, 8.636, 22.005], [8.796, 0.045, 23.545], [4.804, 5.302, 21.861], [4.91, 1.731, 21.918], [6.4, 8.794, 25.562], [7.875, 2.169, 16.038], [6.239, 1.294, 18.14], [1.148, 1.798, 25.561], [9.845, 7.4, 19.663], [4.106, 5.229, 18.019], [1.669, 9.586, 20.893], [3.594, 5.294, 25.504], [8.84, 1.79, 25.505], [9.877, 3.778, 19.683], [1.904, 7.97, 12.512], [7.242, 0.807, 11.095], [4.197, 1.902, 12.749], [8.634, 3.969, 14.857], [0.145, 0.56, 13.859], [8.071, 3.296, 11.695], [0.437, 1.139, 16.141], [4.982, 0.714, 14.862], [7.576, 8.561, 11.136], [7.58, 5.292, 21.074], [4.436, 6.645, 16.466], [4.061, 0.552, 19.602], [0.293, 1.022, 19.488], [1.782, 3.06, 16.002], [6.398, 0.429, 20.506], [10.256, 5.699, 17.916], [7.038, 0.014, 15.838], [10.023, 3.723, 16.783], [7.602, 2.362, 20.457], [4.648, 5.524, 14.145], [4.48, 7.361, 12.732], [2.559, 6.952, 21.377], [3.254, 1.03, 16.723], [6.603, 8.856, 17.658], [2.389, 1.947, 21.411], [1.151, 10.262, 17.675], [8.777, 2.008, 18.089], [8.584, 10.091, 20.2], [0.894, 10.016, 11.846]]}, "structure_after_r2SCAN": {"cell_angstrom": [10.5, 10.5, 31.0], "elements": "Si O O Si Si Si Si O O Si Si O Si O O O O O O Si O O Si O O O O Si O Si O Si O O O O O O Si O O O Si O Si O Si Si O Si O Si Si O O Si O O O O O O O Si O Si O O O O O O O O O Hf Hf Hf O O O Hf O Hf O Hf O Hf Hf Hf O O O Hf O O Hf Hf O O Hf Hf O O O Hf O O Hf O O Hf O O O O O Hf Hf O O Hf O O Hf O O Hf Hf O O O O O O O O O O O Hf O O O O Pm O Pm Pm Pm O O O O O O O O Pm Pm Pm Pm O O Pm O Pm O O O Pm Pm O O", "tags": "000110000011010101110110011001011111011101001111100011011110010010101010121212222212222122112112112121211122111211212122112212222111211211211122111111111111111111111111111111", "positions_angstrom": [[0.76, 0.581, 6.131], [4.452, 4.374, 8.297], [8.65, 3.185, 7.02], [6.762, 4.542, 11.726], [0.077, 5.574, 9.991], [4.683, 7.5, 6.83], [5.706, 1.906, 6.223], [0.191, 9.733, 6.838], [2.17, 0.05, 5.478], [8.631, 1.666, 6.431], [7.946, 7.128, 10.825], [3.725, 6.124, 10.165], [9.533, 9.768, 7.98], [2.09, 4.115, 17.996], [4.379, 6.017, 6.217], [0.827, 4.997, 11.339], [1.183, 1.844, 7.056], [1.468, 1.108, 9.673], [0.288, 3.629, 13.55], [8.345, 1.836, 11.753], [5.341, 3.475, 5.959], [5.698, 10.057, 9.514], [3.496, 0.956, 15.311], [3.704, 10.429, 7.733], [3.813, 7.754, 8.186], [6.147, 9.139, 14.532], [1.292, 6.275, 9.103], [9.352, 4.511, 7.624], [2.787, 3.875, 6.32], [1.436, 3.948, 12.44], [4.206, 8.718, 5.84], [10.09, 8.71, 15.184], [9.801, 1.59, 11.087], [9.937, 7.096, 15.147], [0.385, 9.01, 16.631], [8.833, 9.664, 14.943], [7.197, 1.58, 5.68], [8.247, 7.911, 17.187], [4.428, 4.712, 9.849], [7.486, 6.017, 11.962], [8.646, 0.603, 7.673], [5.748, 4.161, 12.933], [1.56, 3.396, 7.267], [2.054, 3.38, 8.813], [6.516, 10.002, 10.921], [2.909, 10.242, 16.263], [2.756, 7.166, 9.336], [2.48, 2.374, 10.042], [2.344, 8.398, 10.218], [7.62, 7.162, 7.979], [9.89, 1.242, 5.438], [4.726, 0.668, 8.763], [5.025, 9.104, 13.389], [3.619, 3.605, 10.692], [8.622, 8.436, 7.976], [0.315, 0.39, 10.51], [7.136, 6.821, 9.468], [3.896, 1.393, 9.966], [5.968, 4.593, 10.335], [9.582, 4.357, 9.22], [0.354, 4.46, 6.988], [10.04, 9.89, 9.501], [4.675, 0.869, 5.504], [4.265, 4.461, 6.672], [8.452, 1.443, 13.299], [3.661, 10.243, 6.108], [2.796, 4.265, 13.304], [8.454, 5.859, 7.395], [5.468, 10.178, 12.175], [5.608, 1.663, 7.84], [9.534, 6.765, 10.539], [6.298, 7.531, 7.092], [2.044, 5.769, 20.35], [6.214, 3.1, 25.144], [7.056, 9.053, 19.983], [4.775, 3.099, 23.618], [6.458, 7.931, 16.221], [10.031, 6.594, 23.614], [5.888, 1.348, 23.332], [8.658, 6.593, 25.082], [3.362, 8.354, 23.139], [10.026, 3.098, 23.615], [3.54, 9.592, 13.925], [4.773, 10.1, 23.624], [3.36, 1.352, 23.136], [7.361, 1.347, 24.716], [8.62, 4.839, 23.131], [5.785, 7.497, 19.911], [7.364, 8.347, 24.717], [7.364, 4.844, 24.714], [2.448, 6.924, 14.205], [6.797, 6.305, 15.098], [3.402, 10.104, 25.096], [2.359, 8.354, 15.601], [2.554, 1.563, 14.094], [8.614, 8.349, 23.132], [3.17, 1.392, 20.986], [10.082, 11.788, 20.735], [0.962, 10.099, 25.143], [9.884, 6.639, 21.53], [2.111, 8.349, 24.721], [8.609, 4.917, 20.967], [5.897, 4.847, 23.323], [9.952, 3.207, 21.447], [2.001, 7.0, 17.113], [3.679, 4.81, 21.005], [0.647, 4.846, 23.323], [6.219, 6.595, 25.144], [1.023, 4.12, 19.618], [0.923, 9.163, 14.283], [8.998, 11.26, 17.248], [2.113, 4.847, 24.718], [4.451, 4.832, 19.126], [4.259, 10.169, 21.389], [0.64, 8.349, 23.33], [4.098, 4.801, 16.371], [0.638, 1.35, 23.33], [8.8, 8.244, 20.991], [2.109, 1.35, 24.72], [8.654, 10.099, 25.087], [3.818, 7.861, 19.29], [4.368, 3.198, 17.774], [3.404, 3.099, 25.093], [3.369, 4.845, 23.135], [8.228, 9.711, 18.213], [5.889, 8.35, 23.333], [0.967, 6.596, 25.144], [10.025, 10.1, 23.616], [4.78, 6.596, 23.62], [5.87, 6.921, 18.032], [1.816, 2.519, 11.653], [9.859, 9.932, 21.578], [8.61, 1.35, 23.13], [4.647, 6.584, 21.473], [4.737, 3.006, 21.509], [6.214, 10.098, 25.146], [7.874, 3.1, 15.619], [6.213, 2.542, 17.92], [0.961, 3.102, 25.145], [9.719, 8.556, 19.273], [3.814, 6.37, 17.713], [1.574, 10.802, 20.408], [3.407, 6.598, 25.088], [8.654, 3.094, 25.089], [9.739, 5.037, 19.265], [2.216, 8.359, 12.395], [7.294, 0.919, 10.943], [4.189, 2.306, 12.652], [8.636, 4.931, 14.668], [0.262, 1.08, 13.659], [7.942, 3.419, 11.651], [0.486, 1.911, 15.817], [4.995, 1.279, 14.729], [7.501, 8.685, 11.161], [7.42, 6.564, 20.71], [4.35, 7.578, 16.07], [4.022, 1.78, 19.247], [0.206, 2.238, 19.032], [1.614, 3.854, 15.672], [6.297, 1.782, 20.109], [10.196, 6.794, 17.552], [7.286, 0.832, 15.33], [10.001, 4.687, 16.485], [7.482, 3.624, 20.09], [4.538, 5.872, 14.199], [4.709, 7.677, 12.715], [2.533, 8.501, 20.961], [3.225, 2.135, 16.497], [6.582, 9.866, 17.126], [2.211, 3.209, 20.974], [1.005, 11.158, 17.471], [8.652, 3.059, 17.715], [8.423, 11.376, 19.779], [0.766, 10.146, 11.87]]}, "notes_on_the_results": {"known_limit": "Where our DFT code holds a lanthanide's 4f shell in the core, it uses pslibrary's PAW files with an added f projector. That projector was set by agreement with VASP, so a repeat in VASP isn't wholly independent. "}, "run_times": ["melt and quench of 2 cells with the learned potential PET-MAD, 64 runs (174 atoms): 4,081 to 6,000 s each on 4 vCPUs (AMD EPYC).", "r²SCAN relaxation in our DFT code, 128 runs (174 atoms): 169 to 997 s each on 16 vCPUs (AMD EPYC, Intel Xeon).", "HSE06 single point in our DFT code, 4 runs (174 atoms): 548 to 1,548 s each on 16 vCPUs (AMD EPYC, Intel Xeon)."]}